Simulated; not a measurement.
{"material": "Al₀.₅Ga₀.₅N/Al₀.₃₁₂₅Ga₀.₆₈₇₅N on GaN(10−10)", "family": "junctions of wurtzite nitrides and oxides", "design": {"substrate": "GaN", "face": "10-10", "first": "Al0.5Ga0.5N", "second": "Al0.3125Ga0.6875N"}, "junction": "Al₀.₅Ga₀.₅N/Al₀.₃₁₂₅Ga₀.₆₈₇₅N on GaN(10−10)", "substrate": "GaN", "face": "10-10", "method": "VASP. Each layer is strained to the substrate's lattice and relaxed in r²SCAN+rVV10. Its band edges are HSE06's, plus the shift that spin–orbit coupling gives the valence edge in r²SCAN. A superlattice of the two, relaxed in r²SCAN, lines them up. An alloy's conduction edge is the centre of its lowest unfolded valley.", "check_against_measurements": {"summary": "Against ten measured wurtzite junctions, all with GaN or ZnO as one side, changes in the barrier for holes were worse than predicting none. That comes from ScAlN on GaN, which missed a second-hand value (Jin et al., 2020, as quoted by Lonergan et al., 2026) by 0.79 eV. Our DFT code gives the same barrier within 0.01, and the cause is unchecked. Scandium was left out of these rules after that was seen. The other nine missed by 0.07 on average, where their measured barriers average only 0.11 and none is over 0.25, so they miss the bar too. Of four barriers for electrons, two came out at about half the measured value, and one at over twice it. Larger barriers are unchecked, and the gaps weren't scored.", "properties": {"barrier for electrons": {"bar": "missed, with only four measured junctions against the six needed, which were 0.18 eV off on barriers that average 0.33", "least_change_taken_as_resolved": "0.35 eV"}, "barrier for holes": {"bar": "missed, with an error in a change of 0.25 eV, or 0.09 without one junction with scandium, where predicting no change has 0.17 and the bar is half of that", "least_change_taken_as_resolved": "0.35 eV"}}, "failed": {"barrier for holes, counting one junction with scandium, which was then left out of the family": "an error in a change of 0.25 eV, against a bar of 0.09 and 0.17 for predicting no change"}}, "limits": "The atoms are at rest and the interfaces abrupt. Each layer is taken as coherent and uniform, whether or not it could be grown so. This method's gaps are mostly too small, by up to about 0.3 eV in cubic III–V compounds, 0.5 in cubic II–VI ones and 0.9 in ZnO, so it can close a narrow gap that is really open. An alloy's small cell can split its top valence bands without any strain, which lifts its valence edge. The small cell also mixes the valleys, so the conduction edge can lie 0.3 eV above the cell's lowest level, and is then uncertain by about 0.1.", "definition": "A barrier is the step in energy that a carrier meets in passing from the first layer into the second, as the mean of the superlattice's two interfaces. For electrons it is the second layer's conduction edge less the first's, and for holes the first layer's valence edge less the second's.", "barriers_eV": {"HSE06": {"electrons": -0.192, "holes": -0.092}, "HSE06 with spin–orbit coupling": {"electrons": -0.192, "holes": -0.092}}, "alignment_as_calculated": "of type I, with both carriers in the second layer, though its smaller barrier is near enough to zero for the method's error to change the type", "first_layer": {"material": "Al0.5Ga0.5N", "cell": "one special quasirandom structure of 32 atoms", "unstrained_a_by_Vegards_law_A": 3.142, "mean_strain_in_plane_percent": 1.67, "strain_along_growth_axis_percent": -1.0, "mean_tensile_stress_in_plane_GPa": 6.6, "mean_bond_lengths_A": {"Al–N": 1.907, "Ga–N": 1.958}, "band_gap_eV": {"HSE06": 3.978, "HSE06 with spin–orbit coupling": 3.979}, "HSE06_valleys_above_conduction_edge_eV": {"Γ": [0.0], "U": [1.57, 1.51, 1.58], "K": [2.07], "M": [2.59, 2.33, 2.63]}, "r2SCAN_splitting_of_top_two_valence_bands_by_strain_and_the_cells_low_symmetry_eV": 0.151, "structure_before_relaxing": {"cell_A": [[10.362, 0.0, 0.0], [0.0, 6.364, 0.0], [0.0, -3.182, 5.388]], "symbols": ["Al", "N", "Al", "N", "Al", "N", "Al", "N", "Al", "N", "Ga", "N", "Ga", "N", "Al", "N", "Ga", "N", "Ga", "N", "Ga", "N", "Ga", "N", "Al", "N", "Ga", "N", "Ga", "N", "Al", "N"], "positions_A": [[1.295, 0.0, 1.796], [3.238, 0.0, 1.796], [3.886, 1.591, 0.898], [0.648, 1.591, 0.898], [1.295, -1.591, 4.49], [3.238, -1.591, 4.49], [3.886, 0.0, 3.592], [0.648, 0.0, 3.592], [1.295, 3.182, 1.796], [3.238, 3.182, 1.796], [3.886, 4.773, 0.898], [0.648, 4.773, 0.898], [1.295, 1.591, 4.49], [3.238, 1.591, 4.49], [3.886, 3.182, 3.592], [0.648, 3.182, 3.592], [6.476, 0.0, 1.796], [8.419, 0.0, 1.796], [9.067, 1.591, 0.898], [5.829, 1.591, 0.898], [6.476, -1.591, 4.49], [8.419, -1.591, 4.49], [9.067, 0.0, 3.592], [5.829, 0.0, 3.592], [6.476, 3.182, 1.796], [8.419, 3.182, 1.796], [9.067, 4.773, 0.898], [5.829, 4.773, 0.898], [6.476, 1.591, 4.49], [8.419, 1.591, 4.49], [9.067, 3.182, 3.592], [5.829, 3.182, 3.592]]}, "structure_after_relaxing": {"cell_A": [[10.362, 0.0, 0.0], [0.0, 6.364, 0.0], [0.0, -3.182, 5.388]], "symbols": ["Al", "N", "Al", "N", "Al", "N", "Al", "N", "Al", "N", "Ga", "N", "Ga", "N", "Al", "N", "Ga", "N", "Ga", "N", "Ga", "N", "Ga", "N", "Al", "N", "Ga", "N", "Ga", "N", "Al", "N"], "positions_A": [[1.313, 0.003, 1.792], [3.227, 0.034, 1.802], [3.855, 1.595, 0.901], [0.716, 1.592, 0.909], [1.31, -1.598, 4.485], [3.239, -1.596, 4.477], [3.856, -0.006, 3.593], [0.702, -0.037, 3.584], [1.303, 3.18, 1.8], [3.213, 3.147, 1.808], [3.878, 4.768, 0.909], [0.698, 4.772, 0.949], [1.306, 1.599, 4.48], [3.277, 1.596, 4.44], [3.87, 3.188, 3.589], [0.634, 3.221, 3.58], [6.456, 0.01, 1.793], [8.42, 0.004, 1.786], [9.09, 1.596, 0.904], [5.778, 1.63, 0.928], [6.456, -1.592, 4.487], [8.434, -1.626, 4.462], [9.091, -0.005, 3.598], [5.766, -0.001, 3.604], [6.46, 3.174, 1.8], [8.384, 3.176, 1.824], [9.076, 4.766, 0.909], [5.849, 4.737, 0.93], [6.466, 1.594, 4.477], [8.45, 1.624, 4.456], [9.074, 3.186, 3.586], [5.783, 3.185, 3.563]]}}, "second_layer": {"material": "Al0.3125Ga0.6875N", "cell": "one special quasirandom structure of 32 atoms", "unstrained_a_by_Vegards_law_A": 3.157, "mean_strain_in_plane_percent": 1.04, "strain_along_growth_axis_percent": -0.64, "mean_tensile_stress_in_plane_GPa": 4.1, "mean_bond_lengths_A": {"Al–N": 1.904, "Ga–N": 1.953}, "band_gap_eV": {"HSE06": 3.695, "HSE06 with spin–orbit coupling": 3.695}, "HSE06_valleys_above_conduction_edge_eV": {"Γ": [0.0], "U": [1.8, 1.75, 1.8], "K": [2.44], "M": [2.83, 2.61, 2.84]}, "r2SCAN_splitting_of_top_two_valence_bands_by_strain_and_the_cells_low_symmetry_eV": 0.086, "structure_before_relaxing": {"cell_A": [[10.362, 0.0, 0.0], [0.0, 6.364, 0.0], [0.0, -3.182, 5.434]], "symbols": ["Al", "N", "Ga", "N", "Al", "N", "Ga", "N", "Ga", "N", "Al", "N", "Al", "N", "Ga", "N", "Al", "N", "Ga", "N", "Ga", "N", "Ga", "N", "Ga", "N", "Ga", "N", "Ga", "N", "Ga", "N"], "positions_A": [[1.295, 0.0, 1.811], [3.238, 0.0, 1.811], [3.886, 1.591, 0.906], [0.648, 1.591, 0.906], [1.295, -1.591, 4.529], [3.238, -1.591, 4.529], [3.886, 0.0, 3.623], [0.648, 0.0, 3.623], [1.295, 3.182, 1.811], [3.238, 3.182, 1.811], [3.886, 4.773, 0.906], [0.648, 4.773, 0.906], [1.295, 1.591, 4.529], [3.238, 1.591, 4.529], [3.886, 3.182, 3.623], [0.648, 3.182, 3.623], [6.476, 0.0, 1.811], [8.419, 0.0, 1.811], [9.067, 1.591, 0.906], [5.829, 1.591, 0.906], [6.476, -1.591, 4.529], [8.419, -1.591, 4.529], [9.067, 0.0, 3.623], [5.829, 0.0, 3.623], [6.476, 3.182, 1.811], [8.419, 3.182, 1.811], [9.067, 4.773, 0.906], [5.829, 4.773, 0.906], [6.476, 1.591, 4.529], [8.419, 1.591, 4.529], [9.067, 3.182, 3.623], [5.829, 3.182, 3.623]]}, "structure_after_relaxing": {"cell_A": [[10.362, 0.0, 0.0], [0.0, 6.364, 0.0], [0.0, -3.182, 5.433]], "symbols": ["Al", "N", "Ga", "N", "Al", "N", "Ga", "N", "Ga", "N", "Al", "N", "Al", "N", "Ga", "N", "Al", "N", "Ga", "N", "Ga", "N", "Ga", "N", "Ga", "N", "Ga", "N", "Ga", "N", "Ga", "N"], "positions_A": [[1.3, -0.003, 1.809], [3.203, -0.036, 1.783], [3.875, 1.582, 0.907], [0.686, 1.553, 0.897], [1.288, -1.59, 4.527], [3.187, -1.589, 4.523], [3.864, -0.0, 3.622], [0.709, 0.002, 3.626], [1.303, 3.185, 1.804], [3.266, 3.216, 1.78], [3.87, 4.782, 0.904], [0.681, 4.812, 0.893], [1.299, 1.589, 4.53], [3.208, 1.588, 4.562], [3.865, 3.181, 3.63], [0.697, 3.179, 3.667], [6.457, -0.006, 1.809], [8.367, -0.003, 1.806], [9.075, 1.581, 0.913], [5.842, 1.555, 0.932], [6.475, -1.588, 4.526], [8.436, -1.589, 4.518], [9.088, 0.001, 3.616], [5.833, 0.0, 3.592], [6.462, 3.19, 1.804], [8.431, 3.184, 1.802], [9.077, 4.783, 0.91], [5.784, 4.812, 0.931], [6.465, 1.589, 4.532], [8.426, 1.589, 4.52], [9.089, 3.18, 3.625], [5.821, 3.183, 3.632]]}}, "superlattice_before_relaxing": {"cell_A": [[10.362, 0.0, 0.0], [0.0, 6.364, 0.0], [0.0, 0.0, 21.642]], "symbols": ["Al", "N", "Al", "N", "Al", "N", "Al", "N", "Al", "N", "Ga", "N", "Ga", "N", "Al", "N", "Ga", "N", "Ga", "N", "Ga", "N", "Ga", "N", "Al", "N", "Ga", "N", "Ga", "N", "Al", "N", "Al", "N", "Al", "N", "Al", "N", "Al", "N", "Al", "N", "Ga", "N", "Ga", "N", "Al", "N", "Ga", "N", "Ga", "N", "Ga", "N", "Ga", "N", "Al", "N", "Ga", "N", "Ga", "N", "Al", "N", "Al", "N", "Ga", "N", "Al", "N", "Ga", "N", "Ga", "N", "Al", "N", "Al", "N", "Ga", "N", "Al", "N", "Ga", "N", "Ga", "N", "Ga", "N", "Ga", "N", "Ga", "N", "Ga", "N", "Ga", "N", "Al", "N", "Ga", "N", "Al", "N", "Ga", "N", "Ga", "N", "Al", "N", "Al", "N", "Ga", "N", "Al", "N", "Ga", "N", "Ga", "N", "Ga", "N", "Ga", "N", "Ga", "N", "Ga", "N", "Ga", "N"], "positions_A": [[1.313, 0.003, 1.792], [3.227, 0.034, 1.802], [3.855, 1.595, 0.901], [0.716, 1.592, 0.909], [1.31, 4.766, 4.485], [3.239, 4.768, 4.477], [3.856, 6.358, 3.593], [0.702, 6.327, 3.584], [1.303, 3.18, 1.8], [3.213, 3.147, 1.808], [3.878, 4.768, 0.909], [0.698, 4.772, 0.949], [1.306, 1.599, 4.48], [3.277, 1.596, 4.44], [3.87, 3.188, 3.589], [0.634, 3.221, 3.58], [6.456, 0.01, 1.793], [8.42, 0.004, 1.786], [9.09, 1.596, 0.904], [5.778, 1.63, 0.928], [6.456, 4.772, 4.487], [8.434, 4.738, 4.462], [9.091, 6.359, 3.598], [5.766, 6.363, 3.604], [6.46, 3.174, 1.8], [8.384, 3.176, 1.824], [9.076, 4.766, 0.909], [5.849, 4.737, 0.93], [6.466, 1.594, 4.477], [8.45, 1.624, 4.456], [9.074, 3.186, 3.586], [5.783, 3.185, 3.563], [1.313, 3.185, 7.18], [3.227, 3.216, 7.189], [3.855, 4.777, 6.288], [0.716, 4.774, 6.296], [1.31, 1.584, 9.872], [3.239, 1.586, 9.865], [3.856, 3.176, 8.98], [0.702, 3.145, 8.972], [1.303, 6.362, 7.187], [3.213, 6.329, 7.196], [3.878, 1.586, 6.297], [0.698, 1.59, 6.337], [1.306, 4.781, 9.867], [3.277, 4.778, 9.827], [3.87, 0.006, 8.976], [0.634, 0.039, 8.967], [6.456, 3.192, 7.181], [8.42, 3.186, 7.173], [9.09, 4.778, 6.292], [5.778, 4.812, 6.315], [6.456, 1.59, 9.874], [8.434, 1.556, 9.849], [9.091, 3.177, 8.986], [5.766, 3.181, 8.992], [6.46, 6.356, 7.187], [8.384, 6.358, 7.212], [9.076, 1.584, 6.296], [5.849, 1.555, 6.318], [6.466, 4.776, 9.865], [8.45, 4.806, 9.844], [9.074, 0.004, 8.974], [5.783, 0.003, 8.951], [1.3, 6.361, 12.585], [3.203, 6.328, 12.559], [3.875, 1.582, 11.682], [0.686, 1.553, 11.672], [1.288, 4.774, 15.302], [3.187, 4.775, 15.298], [3.864, 6.364, 14.397], [0.709, 0.002, 14.401], [1.303, 3.185, 12.58], [3.266, 3.216, 12.555], [3.87, 4.782, 11.68], [0.681, 4.812, 11.669], [1.299, 1.589, 15.305], [3.208, 1.588, 15.337], [3.865, 3.181, 14.406], [0.697, 3.179, 14.443], [6.457, 6.358, 12.584], [8.367, 6.361, 12.582], [9.075, 1.581, 11.688], [5.842, 1.555, 11.708], [6.475, 4.776, 15.301], [8.436, 4.775, 15.294], [9.088, 0.001, 14.391], [5.833, 0.0, 14.367], [6.462, 3.19, 12.579], [8.431, 3.184, 12.577], [9.077, 4.783, 11.685], [5.784, 4.812, 11.707], [6.465, 1.589, 15.307], [8.426, 1.589, 15.295], [9.089, 3.18, 14.401], [5.821, 3.183, 14.407], [1.3, 3.179, 18.018], [3.203, 3.146, 17.992], [3.875, 4.764, 17.116], [0.686, 4.735, 17.106], [1.288, 1.592, 20.736], [3.187, 1.593, 20.732], [3.864, 3.182, 19.831], [0.709, 3.184, 19.835], [1.303, 0.003, 18.013], [3.266, 0.034, 17.989], [3.87, 1.6, 17.113], [0.681, 1.63, 17.102], [1.299, 4.771, 20.738], [3.208, 4.77, 20.77], [3.865, 6.363, 19.839], [0.697, 6.361, 19.876], [6.457, 3.176, 18.017], [8.367, 3.179, 18.015], [9.075, 4.763, 17.121], [5.842, 4.737, 17.141], [6.475, 1.594, 20.735], [8.436, 1.593, 20.727], [9.088, 3.183, 19.825], [5.833, 3.182, 19.8], [6.462, 0.008, 18.013], [8.431, 0.002, 18.01], [9.077, 1.601, 17.119], [5.784, 1.63, 17.14], [6.465, 4.771, 20.741], [8.426, 4.771, 20.729], [9.089, 6.362, 19.834], [5.821, 0.001, 19.841]]}, "superlattice_after_relaxing": {"cell_A": [[10.362, 0.0, 0.0], [0.0, 6.364, 0.0], [0.0, 0.0, 21.642]], "symbols": ["Al", "N", "Al", "N", "Al", "N", "Al", "N", "Al", "N", "Ga", "N", "Ga", "N", "Al", "N", "Ga", "N", "Ga", "N", "Ga", "N", "Ga", "N", "Al", "N", "Ga", "N", "Ga", "N", "Al", "N", "Al", "N", "Al", "N", "Al", "N", "Al", "N", "Al", "N", "Ga", "N", "Ga", "N", "Al", "N", "Ga", "N", "Ga", "N", "Ga", "N", "Ga", "N", "Al", "N", "Ga", "N", "Ga", "N", "Al", "N", "Al", "N", "Ga", "N", "Al", "N", "Ga", "N", "Ga", "N", "Al", "N", "Al", "N", "Ga", "N", "Al", "N", "Ga", "N", "Ga", "N", "Ga", "N", "Ga", "N", "Ga", "N", "Ga", "N", "Ga", "N", "Al", "N", "Ga", "N", "Al", "N", "Ga", "N", "Ga", "N", "Al", "N", "Al", "N", "Ga", "N", "Al", "N", "Ga", "N", "Ga", "N", "Ga", "N", "Ga", "N", "Ga", "N", "Ga", "N", "Ga", "N"], "positions_A": [[1.308, -0.001, 1.778], [3.223, 0.035, 1.809], [3.854, 1.599, 0.924], [0.705, 1.598, 0.912], [1.303, 4.766, 4.482], [3.232, 4.768, 4.479], [3.85, 6.357, 3.597], [0.696, 6.324, 3.574], [1.298, 3.185, 1.796], [3.207, 3.148, 1.822], [3.863, 4.766, 0.914], [0.713, 4.768, 0.9], [1.299, 1.598, 4.474], [3.271, 1.595, 4.444], [3.863, 3.189, 3.596], [0.627, 3.225, 3.576], [6.449, 0.005, 1.783], [8.418, 0.001, 1.778], [9.087, 1.604, 0.914], [5.776, 1.636, 0.926], [6.451, 4.77, 4.486], [8.428, 4.739, 4.462], [9.084, 6.359, 3.595], [5.761, 6.362, 3.6], [6.455, 3.177, 1.803], [8.378, 3.181, 1.834], [9.087, 4.76, 0.911], [5.835, 4.729, 0.92], [6.46, 1.594, 4.477], [8.445, 1.625, 4.456], [9.068, 3.187, 3.59], [5.776, 3.185, 3.564], [1.306, 3.187, 7.182], [3.222, 3.223, 7.191], [3.849, 4.777, 6.285], [0.708, 4.773, 6.292], [1.296, 1.577, 9.862], [3.215, 1.583, 9.808], [3.85, 3.185, 8.983], [0.698, 3.151, 8.977], [1.296, 6.359, 7.182], [3.205, 6.323, 7.191], [3.869, 1.587, 6.302], [0.693, 1.591, 6.336], [1.311, 4.787, 9.875], [3.293, 4.78, 9.872], [3.863, -0.005, 8.968], [0.627, 0.033, 8.958], [6.448, 3.191, 7.189], [8.414, 3.187, 7.177], [9.082, 4.778, 6.291], [5.772, 4.81, 6.316], [6.464, 1.577, 9.867], [8.437, 1.551, 9.841], [9.085, 3.182, 8.992], [5.762, 3.18, 9.01], [6.453, 6.354, 7.183], [8.376, 6.357, 7.208], [9.069, 1.585, 6.298], [5.842, 1.556, 6.32], [6.451, 4.787, 9.877], [8.434, 4.813, 9.845], [9.069, -0.0, 8.966], [5.773, 0.001, 8.94], [1.307, 6.366, 12.598], [3.208, 6.328, 12.551], [3.877, 1.579, 11.658], [0.698, 1.547, 11.668], [1.294, 4.774, 15.305], [3.194, 4.774, 15.297], [3.869, 6.364, 14.393], [0.717, 0.005, 14.411], [1.309, 3.179, 12.584], [3.272, 3.215, 12.541], [3.885, 4.785, 11.675], [0.669, 4.814, 11.72], [1.305, 1.59, 15.311], [3.214, 1.589, 15.333], [3.87, 3.181, 14.399], [0.704, 3.177, 14.448], [6.463, 6.36, 12.594], [8.371, 6.365, 12.588], [9.079, 1.574, 11.676], [5.845, 1.547, 11.711], [6.479, 4.776, 15.301], [8.442, 4.774, 15.292], [9.096, 0.002, 14.393], [5.837, 0.0, 14.371], [6.466, 3.184, 12.576], [8.436, 3.179, 12.567], [9.068, 4.788, 11.682], [5.798, 4.818, 11.719], [6.47, 1.589, 15.307], [8.432, 1.589, 15.294], [9.095, 3.179, 14.396], [5.827, 3.182, 14.406], [1.307, 3.177, 18.016], [3.209, 3.14, 17.99], [3.879, 4.765, 17.12], [0.694, 4.736, 17.109], [1.303, 1.6, 20.745], [3.21, 1.596, 20.787], [3.87, 3.172, 19.829], [0.715, 3.179, 19.829], [1.311, 0.004, 18.02], [3.274, 0.04, 17.994], [3.877, 1.6, 17.109], [0.687, 1.628, 17.105], [1.294, 4.765, 20.732], [3.194, 4.768, 20.725], [3.871, 6.374, 19.849], [0.704, 6.368, 19.887], [6.463, 3.175, 18.009], [8.373, 3.179, 18.009], [9.082, 4.765, 17.121], [5.847, 4.739, 17.141], [6.468, 1.606, 20.743], [8.435, 1.599, 20.733], [9.094, 3.18, 19.817], [5.837, 3.181, 19.784], [6.467, 0.008, 18.018], [8.438, 0.003, 18.016], [9.084, 1.599, 17.117], [5.791, 1.628, 17.139], [6.478, 4.76, 20.728], [8.443, 4.766, 20.726], [9.094, 6.368, 19.843], [5.83, 0.002, 19.853]]}, "run_times": ["r²SCAN+rVV10 relaxation of a strained layer in VASP, 2 runs (32 atoms): 1,000 to 1,010 s each on 16 vCPUs (AMD EPYC, Intel Xeon).", "r²SCAN and HSE06 levels of a strained layer in VASP, 2 runs (32 atoms): 1,792 to 2,034 s each on 16 vCPUs (AMD EPYC, Intel Xeon).", "r²SCAN levels of a strained layer, without and with spin–orbit coupling, in VASP, 2 runs (32 atoms): 621 to 1,080 s each on 16 vCPUs (AMD EPYC, Intel Xeon).", "r²SCAN relaxation of the superlattice in VASP (128 atoms): 1,949 s on 60 vCPUs (AMD EPYC)."]}